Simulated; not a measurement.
{"formula": "BaLa2O4", "space_group": "Pnma", "property": "Seebeck coefficient against doping and temperature", "of": {"carriers": "holes"}, "method": {"name": "Boltzmann equation at a constant relaxation time, on HSE06's bands with spin–orbit coupling, as our own script fitted them to its levels and r²SCAN's", "program": "The DFT code and BoltzTraP2 26.3.1", "known_error": "In our only tests with gaps over 1 eV in r²SCAN, on three oxides and TiCoSb, whose gaps reach 2.2 eV, it fell short of all 14 measured coefficients, typically by a third. Our checks add no k-points between the lines that a note describes, so a value can occasionally be off by several times what they show, above all where many bands cross near an edge, as in a supercell."}, "notes": ["Each mass is that of one parabolic band with as many holes and the same conductivity or Seebeck coefficient.", "The values without an axis are for grains of all orientations side by side.", "While one sign of carrier conducts, the coefficient depends on how the relaxation time changes with energy, and not on its length. The second set of values has scattering in proportion to the density of states, which in doped crystals missed measurements by more, nearly always falling short, and sometimes had the wrong sign.", "Doping only moves the Fermi level in the static crystal's bands, which is crude at 10²¹ per cm³. Phonon drag and polarons are left out, and whether the crystal can be so doped or so heated isn't calculated.", "The remaining notes are on the crystal's structure and ground state.", "The gap in r²SCAN is typically 20 to 30% too narrow, by our tests."], "caution": "Some of these results are doubtful; see the notes after them.", "values": {"net_doping_per_cm3": [1e+18, 1e+19, 1e+20, 1e+21], "seebeck_coefficient_microvolt_per_K": {"300 K": [700, 502, 306, 128], "600 K": [787, 588, 391, 199], "900 K": [833, 634, 436, 240]}, "seebeck_coefficient_with_scattering_by_density_of_states_microvolt_per_K": {"300 K": [654, 456, 259, 77], "600 K": [736, 538, 340, 148], "900 K": [787, 589, 391, 196]}, "seebeck_coefficient_by_axis_microvolt_per_K": {"a": {"300 K": [693, 495, 300, 164], "600 K": [824, 625, 428, 241], "900 K": [860, 661, 463, 266]}, "b": {"300 K": [723, 524, 327, 136], "600 K": [790, 591, 393, 197], "900 K": [832, 634, 436, 239]}, "c": {"300 K": [null, null, null, null], "600 K": [null, null, null, null], "900 K": [null, null, null, null]}}, "conductivity_over_relaxation_time_1e18_per_ohm_m_s": {"300 K": [0.0058, 0.058, 0.57, 4.6], "600 K": [0.0037, 0.037, 0.37, 3.3], "900 K": [0.0027, 0.027, 0.27, 2.5]}, "conductivity_over_relaxation_time_by_axis_1e18_per_ohm_m_s": {"a": {"300 K": [0.0028, 0.028, 0.27, 2.0], "600 K": [0.0021, 0.021, 0.21, 2.0], "900 K": [0.0018, 0.018, 0.18, 1.7]}, "b": {"300 K": [0.0094, 0.094, 0.94, 8.8], "600 K": [0.0067, 0.067, 0.66, 6.0], "900 K": [0.0048, 0.048, 0.48, 4.5]}, "c": {"300 K": [null, null, null, null], "600 K": [null, null, null, null], "900 K": [null, null, null, null]}}, "fermi_level_below_the_valence_band_top_eV": {"300 K": [-0.16, -0.1, -0.03, 0.04], "600 K": [-0.37, -0.25, -0.13, 0.0], "900 K": [-0.61, -0.43, -0.25, -0.06]}, "conductivity_mass_in_electron_masses": {"300 K": [4.9, 4.9, 5.0, 6.1], "600 K": [7.6, 7.6, 7.7, 8.5], "900 K": [10, 10, 11, 11]}, "seebeck_mass_in_electron_masses": {"300 K": [5.0, 5.0, 4.9, 4.9], "600 K": [4.8, 4.8, 4.8, 4.8], "900 K": [4.6, 4.6, 4.6, 4.5]}, "highest_power_factor_over_relaxation_time_1e10_W_per_m_K2_s": {"300 K": 8.0, "600 K": 13, "900 K": 14}, "doping_at_that_power_factor_per_cm3": {"300 K": 6e+20, "600 K": 1e+21, "900 K": 1e+21}, "seebeck_coefficient_at_that_power_factor_microvolt_per_K": {"300 K": 164, "600 K": 199, "900 K": 240}, "gap_of_these_bands_eV": 4.5}, "structure": {"cell": {"a": 10.715, "b": 3.703, "c": 12.652}, "sites": [["Ba", "4c", 0.2508, 0.25, 0.1456], ["La", "4c", 0.0733, 0.25, 0.8851], ["La", "4c", 0.0844, 0.25, 0.3886], ["O", "4c", 0.0684, 0.25, 0.5778], ["O", "4c", 0.2852, 0.25, 0.8219], ["O", "4c", 0.3726, 0.25, 0.5164], ["O", "4c", 0.4915, 0.25, 0.2837]], "relaxed_in": "r²SCAN", "starting_structure": "a calculated one from the Materials Project"}, "ground_state": {"method": "r²SCAN", "program": "dft", "energy_above_hull_meV_per_atom": 0, "magnetic_order": "none"}, "notes_on_the_results": {"notes": ["The bands are r²SCAN's, corrected by a fit to HSE06's own levels at 36 k-points. Near the edges the fit misses a point that is left out of it by about 3 meV, on average.", "The bands have a gap of 4.50 eV, against a gap of 3.56 eV in r²SCAN with spin–orbit coupling. HSE06 places f bands only roughly, so these results would be unreliable if the narrow f bands of La lay near a band edge, which this calculation doesn't tell.", "The sums count the calculated bands' states within 1.2 eV of the band edges, with BoltzTraP2's limit on the Fermi function's argument (fd._FD_XMAX) set to 60. For the second set, our script finds the mean squared velocity at each energy in bins of 0.005 meV, on up to eight randomly shifted k-meshes.", "BoltzTraP2 interpolated the bands from 432 k-points that symmetry leaves distinct, and misses further points near the edges by about 1 meV. The crystal's lattice planes lie up to 12.7 Å apart, so each k-point near a band edge was put on a line of 16 across the zone, at right angles to those planes. As a check, the sums were repeated with lines of half as many, and with a Fourier series that is smoother from one line to the next, each time with other random shifts. That changes the given tables of Seebeck coefficients and conductivities by 5% or less, with a coefficient's size taken as at least 86 μV/K and at most 500. Any that it changes by over 5%, or doesn't give, is null, as is an axis's coefficient wherever its conductivity is. So is any mass or power factor that rests on one, or itself changes by over 10%, or whose best doping isn't settled.", "The highest power factor is sought among the dopings of 10¹⁷ to 10²¹ per cm³ that give the coefficient the carriers' own sign, and leave the Fermi level within 0.5 eV of the gap. At 600 and 900 K it is still rising at one of those limits.", "The remaining notes are on the crystal's structure and ground state.", "Learned potentials relaxed some other structures of this formula and put them higher, and DFT didn't calculate them, so one may still be lower."]}, "run_times": {"this_property": ["r²SCAN+SOC single point with band energies, 12 runs (28 atoms, 20 k-points): from 33 s (bands at 6 k-points) to 5.0 min (bands at 67 k-points) on 16 vCPUs, summing to 25 min.", "Gaussian-process model of a hybrid's correction to the bands, 3 runs: 2 s each on 4 vCPUs (AMD EPYC), summing to 6 s.", "HSE06+SOC single point with band energies, 5 runs (28 atoms, 10 k-points, bands at 6 k-points, light settings): 91 s to 2.5 min each on 32 vCPUs (AMD EPYC), summing to 10 min.", "BoltzTraP2, band interpolation and Boltzmann transport, 3 runs (28 atoms, 31 bands): from 24 s (234 irreducible k-points) to 35 s (432 irreducible k-points) on 4 vCPUs (AMD EPYC), summing to 93 s.", "Together these used 12 vCPU-hours."]}}